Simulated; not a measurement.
{"formula": "Y2Cr2C3", "space_group": "C2/m", "property": "electron–phonon coupling and superconductivity", "method": {"name": "An attempt at harmonic phonons and their coupling to the electrons by linear response in r²SCAN, without spin–orbit coupling, and then at the isotropic Eliashberg equations, with an assumed μ* of 0.13, the conventional value (arXiv:cond-mat/9604124), which we take at the phonons' root mean square energy", "program": "dft", "known_error": "In our tests on 39 superconductors it gave 0.3 to 5.5 times the measured transition temperature, and typically 1.3 times, on 20 its λ was typically 1.5 times the value inferred from experiment, and a few metals that hardly superconduct, or don't, got transitions of up to 12 K."}, "notes": ["Spin fluctuations are left out, and if they are strong here they would lower the transition, or remove it.", "In our test, V and two compounds of Ni got three to five times their measured transitions, and other crystals that are rich in V, Cr or Ni may too.", "The remaining notes are on the crystal's structure and ground state.", "r²SCAN can give a metal moments that are too large, or that the real one lacks, and can choose the wrong order."], "caution": "Some of these results are doubtful; see the notes after them.", "structure": {"cell": {"a": 10.409, "b": 3.398, "c": 5.547, "beta": 105.75}, "sites": [["Y", "4i", 0.3943, 0, 0.6824], ["Cr", "4i", 0.1562, 0, 0.8906], ["C", "2a", 0, 0, 0], ["C", "4i", 0.2874, 0, 0.2276]], "relaxed_in": "r²SCAN", "starting_structure": "a calculated one from the Materials Project"}, "values": {"electron_phonon_coupling_lambda": null, "superconducting_temperature_K": null}, "ground_state": {"method": "r²SCAN", "program": "dft", "energy_above_hull_meV_per_atom": 0, "magnetic_order": "antiferromagnetic"}, "notes_on_the_results": {"notes": ["No value is given. The ground state has moments, which a run in PBEsol didn't keep, and this calculation is of the crystal without them.", "The run's numbers follow all the same. They may be far off.", "The DFT code relaxed the crystal again in r²SCAN, where its volume is 0.8% smaller. Linear response gave its harmonic phonons and their coupling to the electrons, on a mesh that stands for a supercell 12 Å wide. The electrons' smearing of 0.4 eV, with which the phonons were calculated, can hide a weak charge-density wave. For the sums over the Fermi surface, the phonons and their coupling were interpolated onto a much denser mesh.", "Coupling: λ = 0.60, with 0.61 states per eV per atom at r²SCAN's Fermi level. The phonons that couple have a logarithmic mean of 28.7 meV and a root mean square of 42.2 meV, so λ⟨ω²⟩ = 1068 meV². That product goes inversely as the mass of the atoms that move, so it weighs light atoms most, and compares the strength of scattering only between crystals of like masses. The highest phonon is 93.8 meV.", "Phonons under 26.5 meV give half of λ. By wavevector, the 44% of the zone that couples most strongly gives half. The three lowest of the 21 branches give 32%. By the atoms that move, Y gives 0.21, Cr gives 0.18 and C gives 0.21.", "Transition: the isotropic Eliashberg equations give 4.5 K with an assumed repulsion of μ* = 0.13 at the phonons' root mean square energy, 6.7 K with 0.10 and 2.8 K with 0.16. McMillan's formula gives 5.4 K, and Allen and Dynes's 5.5 K.", "The anisotropic equations, which let the gap vary over the Fermi surface as it can in a clean crystal, and follow the density of states away from the Fermi level, give 5.9 K. At a quarter of that temperature, the middle 90% of the states at the Fermi level have gaps of 0.50 to 1.26 meV, a spread of 93% of their mean.", "The coupling makes the electrons 1 + λ = 1.60 times as heavy, and with that their heat capacity over the temperature is γ = 16.02 mJ/(mol K²) per formula unit. The bands alone give a plasma energy of E = 2.7 eV and a Fermi speed of v = 0.24 × 10⁶ m/s, in the mean over directions. Without defects, the London penetration depth is then ħc√(1 + λ)/E = 94 nm. Mitrović's fit gives a superconducting gap of Δ = 0.683 meV for the isotropic transition, and so a coherence length of ħv/(πΔ(1 + λ)) = 46.9 nm.", "With an eighth of the points on the mesh for the Fermi surface, λ comes out within 1%, and the transition within 0.1 K. The full mesh's density of states is within 3% of the converged one. The phonons' own mesh wasn't refined. At q = (0, 0, 0.5), q = (0.5, 0.5, 0) and q = (1, 0, −0.5) in the reciprocal axes of the cell that is given, where a distortion would double the primitive cell, the phonons are merely interpolated, so an instability there could be missed."]}, "run_times": {"this_property": ["r²SCAN single point (7 atoms, 108 k-points): 6 s on 4 vCPUs (AMD EPYC).", "r²SCAN single point (7 atoms, 972 k-points): 8 s on 16 vCPUs (AMD EPYC).", "r²SCAN relaxation (7 atoms, 432 k-points, 6 steps): 8 s on 16 vCPUs (AMD EPYC).", "r²SCAN DFPT electron–phonon coupling with its ground state, Boltzmann resistivity and Eliashberg equations (7 atoms, 432 k-points, 16-point q-mesh, 8,192-point fine k- and q-mesh): 37 min on 60 vCPUs (Intel Xeon).", "Together these used 37 vCPU-hours."]}}